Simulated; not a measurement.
{"formula": "YbS", "space_group": "Fm-3m", "property": "the optical frequencies, with the atoms that move in each", "method": {"name": "lattice dynamics at Γ, starting from the crystal as relaxed in PBE0", "program": "our DFT code", "run_in": "PBE0", "as_run": ["Our DFT code calculated the vibrations at Γ by perturbation theory in PBE0, for the relaxed crystal."], "in_general": "The harmonic frequencies at the zone centre of the primitive cell are calculated in the ground state's own method and magnetic order, for a metal or an insulator. They leave out the longitudinal shift, anharmonicity and the rest of the zone, so they can't show that a crystal is stable. Against 15 or more crystals' measurements, r²SCAN's and HSE06's highest frequency was typically 2 or 3% off, more if soft. Our DFT code gives the force constants, or VASP the forces on displaced atoms, from which our own scripts take them. The scripts impose the crystal's symmetry and the acoustic sum rule, and find the modes."}, "notes": ["Our DFT code calculated the vibrations at Γ by perturbation theory in PBE0, for the relaxed crystal."], "values": {"lowest_optical_vibration_at_Γ_in_cm⁻¹": 185, "highest_vibration_at_Γ_without_the_longitudinal_shift_in_cm⁻¹": 185}, "structure": {"cell": {"a": 5.708}, "sites": [["Yb", "4a", 0, 0, 0], ["S", "4b", 0.5, 0.5, 0.5]], "relaxed_in": "PBE0", "starting_structure": "a measured one from the Crystallography Open Database"}, "notes_on_the_results": {"notes": ["Optical vibrations at Γ in cm⁻¹: 185 (×3). Its kinetic energy is 84% S and 16% Yb.", "Each element's frequency in cm⁻¹, if one of its atoms moved in every primitive cell, all in step, with the other atoms held, as a root mean square over sites and directions: Yb 73 and S 170. The root mean square of all the frequencies at Γ, with the three acoustic ones as zero, is 131 cm⁻¹."]}, "run_times": {"this_calculation": ["Our DFT code, PBE0 DFPT Γ-point phonons with their ground state (2 atoms, 9×9×9 k-mesh): 61 s on 16 vCPUs (Intel Xeon)."]}}